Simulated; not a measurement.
{"formula": "GaTeF", "space_group": "Pnnm", "property": "phonon spectrum", "method": {"name": "harmonic phonons by finite displacements in r²SCAN+rVV10", "program": "The DFT code for the forces and phonopy 4.13 for the interpolation, with our own scripts for the force constants and sums", "known_error": "In our tests of r²SCAN on insulators without moments, the highest optical frequency at Γ, without any longitudinal shift, was typically 1.3% from the measured one (91 crystals) and the entropy at 298 K 1.2% (62), with nine in ten within about 6 and 4%, but one soft polar mode was 30% too low."}, "notes": ["The force constants are from frozen waves at 8 distinct wavevectors, on a superlattice that is at least 8 Å across.", "The LO–TO splitting is from Born charges and ε∞ found by perturbation theory with r²SCAN.", "The optical frequencies at Γ are without the shift of the longitudinal modes.", "The sums over the modes are given whether or not the crystal survives to each temperature, and leave out anharmonicity and thermal expansion.", "An instability between the calculated wavevectors could be missed, as could a weak one to a uniform strain.", "The Debye temperature is that of a Debye spectrum with the same mean frequency, and can lie far from the usual one, which rests on the sound waves.", "The dispersion's lines are in the reciprocal axes of the conventional cell, and run from Γ up to the wave that doubles the primitive cell. A point with * is interpolated, which is least sure for the lowest branches, and can make a real mode imaginary. At ζ = 0 the longitudinal modes have their shift for that direction. On a superlattice under 10 Å across, a low mode with * can be off by half or more, as one was in our test of HfVGe. Here the interpolation may well make the lowest modes too soft.", "Wavevectors q are in the reciprocal axes of the conventional cell.", "The values leave out spin–orbit coupling.", "The remaining notes are on the crystal's structure and ground state.", "The gap in r²SCAN+rVV10 is typically 20 to 30% too narrow, by our tests.", "With spin–orbit coupling a gap in r²SCAN+rVV10 is usually too narrow, so it needn't be nearer the real one than the gap without."], "caution": "Some of these results are doubtful; see the notes after them.", "values": {"has_imaginary_modes": false, "highest_frequency_cm-1": 609, "optical_frequencies_at_gamma_cm-1": [26, 28, 52, 62, 64, 70, 83, 85, 95, 119, 122, 122, 124, 124, 134, 146, 148, 152, 161, 176, 177, 194, 194, 195, 195, 209, 209, 242, 252, 576, 579, 584, 592], "highest_longitudinal_frequency_at_gamma_cm-1": 609, "frequencies_at_zone_boundary_cm-1": {"q = (0, 1/2, 0)": [18, 18, 19, 19, 36, 36, 64, 64, 77, 77, 90, 90, 121, 121, 124, 124, 139, 139, 150, 150, 157, 157, 176, 176, 194, 194, 195, 195, 209, 209, 250, 250, 581, 581, 594, 594], "q = (1/2, 1/2, 1/2)": [37, 37, 50, 50, 59, 59, 65, 65, 95, 95, 97, 97, 125, 125, 132, 132, 134, 134, 151, 151, 164, 164, 165, 165, 199, 199, 199, 199, 226, 226, 229, 229, 576, 576, 578, 578], "q = (1/2, 0, 0)": [38, 38, 47, 47, 50, 50, 55, 55, 78, 78, 89, 89, 125, 125, 126, 126, 130, 130, 149, 149, 163, 163, 168, 168, 196, 196, 196, 196, 236, 236, 250, 250, 584, 584, 598, 598], "q = (1/2, 1/2, 0)": [41, 41, 43, 43, 50, 50, 55, 55, 83, 83, 84, 84, 126, 126, 126, 126, 130, 130, 148, 148, 164, 164, 168, 168, 196, 196, 196, 196, 237, 237, 249, 249, 585, 585, 597, 597], "q = (1/2, 0, 1/2)": [43, 43, 45, 45, 58, 58, 66, 66, 91, 91, 106, 106, 119, 119, 128, 128, 138, 138, 153, 153, 163, 163, 165, 165, 199, 199, 199, 199, 226, 226, 229, 229, 576, 576, 578, 578], "q = (0, 0, 1/2)": [49, 49, 58, 58, 72, 72, 78, 78, 92, 92, 99, 99, 123, 123, 134, 134, 138, 138, 157, 157, 159, 159, 160, 160, 196, 196, 196, 196, 238, 238, 248, 248, 577, 577, 585, 585], "q = (0, 1/2, 1/2)": [51, 51, 54, 54, 73, 73, 79, 79, 94, 94, 98, 98, 120, 120, 133, 133, 142, 142, 156, 156, 157, 157, 161, 161, 196, 196, 197, 197, 240, 240, 247, 247, 577, 577, 585, 585]}, "dispersion_cm-1": {"(ζ, 0, 0)": {"ζ = 0": [0, 0, 0, 26, 28, 52, 62, 64, 70, 83, 85, 95, 119, 122, 123, 124, 124, 146, 146, 152, 156, 161, 176, 177, 194, 194, 195, 195, 209, 235, 242, 252, 576, 579, 584, 609], "ζ = 1/4*": [27, 34, 41, 42, 45, 47, 58, 61, 70, 85, 86, 87, 121, 123, 125, 125, 125, 129, 141, 154, 159, 172, 172, 173, 195, 196, 196, 196, 224, 239, 241, 253, 578, 582, 590, 604], "ζ = 1/2": [38, 38, 47, 47, 50, 50, 55, 55, 78, 78, 89, 89, 125, 125, 126, 126, 130, 130, 149, 149, 163, 163, 168, 168, 196, 196, 196, 196, 236, 236, 250, 250, 584, 584, 598, 598]}, "(0, ζ, 0)": {"ζ = 0": [0, 0, 0, 26, 28, 52, 62, 64, 70, 83, 85, 95, 119, 123, 124, 124, 134, 146, 148, 150, 152, 161, 176, 177, 194, 194, 195, 195, 209, 209, 248, 252, 579, 584, 592, 595], "ζ = 1/4*": [10, 10, 19, 24, 26, 48, 63, 64, 72, 82, 86, 94, 119, 122, 124, 124, 136, 144, 148, 150, 154, 160, 176, 177, 194, 194, 195, 195, 209, 209, 249, 251, 580, 583, 592, 595], "ζ = 1/2": [18, 18, 19, 19, 36, 36, 64, 64, 77, 77, 90, 90, 121, 121, 124, 124, 139, 139, 150, 150, 157, 157, 176, 176, 194, 194, 195, 195, 209, 209, 250, 250, 581, 581, 594, 594]}, "(0, 0, ζ)": {"ζ = 0": [0, 0, 0, 26, 28, 52, 62, 64, 70, 83, 85, 95, 119, 122, 123, 124, 134, 145, 146, 148, 152, 161, 176, 177, 194, 194, 195, 209, 209, 238, 242, 252, 576, 579, 584, 592], "ζ = 1/4*": [28, 33, 38, 48, 57, 63, 75, 77, 83, 83, 91, 100, 115, 124, 129, 132, 135, 141, 147, 151, 152, 162, 167, 169, 195, 198, 200, 201, 232, 236, 246, 247, 576, 582, 582, 583], "ζ = 1/2": [49, 49, 58, 58, 72, 72, 78, 78, 92, 92, 99, 99, 123, 123, 134, 134, 138, 138, 157, 157, 159, 159, 160, 160, 196, 196, 196, 196, 238, 238, 248, 248, 577, 577, 585, 585]}}, "density_of_states": {"bin_width_cm-1": 40, "percent_of_modes": [6, 18, 13, 21, 17, 11, 4, 0, 0, 0, 0, 0, 0, 0, 11, 0]}, "mean_frequency_cm-1": 182, "mean_frequency_by_element_cm-1": {"Ga": 183, "Te": 116, "F": 249}, "debye_temperature_of_the_mean_frequency_K": 350, "widest_gap_cm-1": 323, "branch_groups": [{"branches": 12, "range_cm-1": [0, 106], "kinetic_energy_percent": {"Te": 53, "Ga": 33, "F": 14}}, {"branches": 12, "range_cm-1": [115, 177], "kinetic_energy_percent": {"F": 58, "Te": 28, "Ga": 14}}, {"branches": 8, "range_cm-1": [194, 253], "kinetic_energy_percent": {"Ga": 69, "Te": 28}}, {"branches": 4, "range_cm-1": [576, 609], "kinetic_energy_percent": {"F": 80, "Ga": 20}}], "zero_point_energy_meV_per_atom": 33.9, "vibrational_free_energy_meV_per_atom": {"50 K": 33, "100 K": 27, "200 K": 5, "298 K": -28, "600 K": -171, "1000 K": -419}, "vibrational_entropy_J_per_K_mol_atoms": {"50 K": 5.9, "100 K": 14.7, "200 K": 27.8, "298 K": 36.5, "600 K": 53.1, "1000 K": 65.6}, "isochoric_heat_capacity_J_per_K_mol_atoms": {"50 K": 9.1, "100 K": 16.2, "200 K": 21.0, "298 K": 22.8, "600 K": 24.3, "1000 K": 24.7}, "isochoric_specific_heat_at_298_K_J_per_g_K": 0.316, "mean_on_site_force_constant_N_per_m": {"Ga": 205, "Te": 132, "F": 116}, "rms_displacement_along_one_axis_at_298_K_Å": null, "rms_displacement_along_one_axis_at_0_K_Å": null, "rms_displacement_by_axis_at_298_K_Å": null}, "structure": {"cell": {"a": 5.364, "b": 12.449, "c": 4.113}, "sites": [["Ga", "4g", -0.0107, 0.1763, 0], ["Te", "4g", 0.2008, 0.3667, 0], ["F", "4g", 0.2329, 0.0777, 0]], "relaxed_in": "r²SCAN+rVV10", "starting_structure": "a calculated one from the Open Quantum Materials Database"}, "ground_state": {"method": "r²SCAN+rVV10", "program": "dft", "energy_above_hull_meV_per_atom": 98, "magnetic_order": "none"}, "notes_on_the_results": {"notes": ["No mode is imaginary at the wavevectors that were calculated. Between them the interpolation dips to 8i cm⁻¹ in a few modes, which is probably its own error. Calculated directly at q = (0, 0, 1/8), where it gave 6i, the lowest mode is 16 cm⁻¹.", "The zone's boundary is listed only where a wave doubles the cell. The softest mode there has 61% of its kinetic energy on Te and 31% on Ga, and moves the atoms mostly along a.", "The displacements are unsettled and may be far off, and the sums at 50 to 200 K are less sure than the rest, since they rest on the longest waves, which the interpolation makes too soft."]}, "run_times": {"this_property": ["r²SCAN+rVV10 single point, 2 runs (12 atoms): 22 s (96 k-points) and 24 s (144 k-points) on 4 vCPUs (Intel Xeon).", "r²SCAN+rVV10 single point, 55 runs: from 9 s (12 atoms, 96 k-points) to 3.1 min (96 atoms, 18 k-points) on 16 vCPUs (Intel Xeon), summing to 31 min.", "r²SCAN DFPT permittivity and Born charges with their ground state (12 atoms, 60 k-points, 320-point k-mesh for the density and further k-points of its own for the field's response): 61 s on 16 vCPUs (Intel Xeon).", "phonopy, phonon spectrum and thermal properties from given force constants (12 atoms): 4 s on 4 vCPUs (Intel Xeon).", "phonopy, phonon density of states from given force constants (12 atoms): 2 s on 4 vCPUs (Intel Xeon).", "phonopy, phonon dispersion from given force constants (12 atoms): 2 s on 4 vCPUs (Intel Xeon).", "Together these used 8.7 vCPU-hours."]}}